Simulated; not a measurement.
{"formula": "C16H10FNOS", "space_group": "P-1", "property": "orbital make-up of the electronic states", "method": {"name": "r²SCAN+rVV10, with Löwdin's projections of the states", "program": "our DFT code", "known_error": "In our tests on 61 crystals, our DFT code and VASP agreed within 0.05 eV on a centre and 1 point on a share nine times in ten, but another choice of orbitals often changes a share by 10 to 60% of itself, and typically moves a centre by 0.1 eV, or by 0.3 for an early metal's d and 0.7 for a metal's p."}, "notes": ["Our DFT code projects the states on free atoms' orbitals, made orthogonal by Löwdin's method, and our own script averages over energy, so counts and shares are approximate.", "A shell's centre is the mean energy of the middle 80% of its filled states, over all its element's atoms, and its marks are the means around their 10% and 90% points. Its count includes its share of the bonds, so a formally empty shell has one too.", "What a shell has below the lowest energy that is counted, as in the 2s bands of N, O and F, is left out, so its count can be short.", "Energies are from the valence-band top, and states are counted down to −12 eV. A shell may have gaps between its marks, so its centre is a mean and needn't be a level. Weight in a distant band can pull a mark far out, and the centre too.", "The shares of the highest filled and the lowest empty state are means over any states that are degenerate with them. Those within 0.3 eV can differ, since a flatter band nearby can outweigh that state.", "The rest of the states lies in shells that aren't named, such as most elements' outer s, or in no orbital, as between the atoms.", "The remaining notes are on the crystal's structure and ground state.", "In a crystal of molecules, the gap in r²SCAN+rVV10 was typically 35 to 45% narrower than by G₀W₀ in our tests."], "structure": {"cell": {"a": 8.699, "b": 8.951, "c": 9.411, "alpha": 86.97, "beta": 75.43, "gamma": 66.29}, "sites": [["C", "2i", 0.033, 0.0985, 0.3017], ["C", "2i", 0.047, 0.1681, 0.4249], ["C", "2i", 0.0978, 0.6784, 0.5063], ["C", "2i", 0.1038, 0.6107, 0.3676], ["C", "2i", 0.1625, 0.9532, 0.2339], ["C", "2i", 0.1947, 0.0897, 0.4785], ["C", "2i", 0.2113, 0.5331, 0.0406], ["C", "2i", 0.2137, 0.481, 0.9035], ["C", "2i", 0.2458, 0.4824, 0.2937], ["C", "2i", 0.2565, 0.3166, 0.879], ["C", "2i", 0.2546, 0.4214, 0.1488], ["C", "2i", 0.2985, 0.2022, 0.983], ["C", "2i", 0.2994, 0.2558, 0.1181], ["C", "2i", 0.3086, 0.8753, 0.2882], ["C", "2i", 0.3251, 0.9444, 0.4097], ["C", "2i", 0.427, 0.7365, 0.7665], ["H", "2i", -0.0045, 0.662, 0.3181], ["H", "2i", 0.0814, 0.8411, 0.7394], ["H", "2i", 0.1509, 0.9023, 0.1372], ["H", "2i", 0.2092, 0.1401, 0.5737], ["H", "2i", 0.1791, 0.6611, 0.0624], ["H", "2i", 0.1846, 0.5641, 0.8166], ["H", "2i", 0.3282, 0.0753, 0.958], ["H", "2i", 0.3319, 0.1685, 0.2012], ["H", "2i", 0.4091, 0.7605, 0.2363], ["H", "2i", 0.4393, 0.8843, 0.4513], ["O", "2i", 0.2191, 0.6068, 0.5651], ["N", "2i", 0.3087, 0.8316, 0.849], ["S", "2i", 0.4244, 0.3958, 0.3745], ["F", "2i", 0.2603, 0.2642, 0.7456]], "relaxed_in": "r²SCAN+rVV10", "starting_structure": "a measured one from the Crystallography Open Database"}, "values": {"filled_shells": {"C 2p": {"electrons_per_atom": 2.8, "centre_eV": -4.55, "lower_mark_eV": -9.3, "upper_mark_eV": -0.8}, "H 1s": {"electrons_per_atom": 0.7, "centre_eV": -5.57, "lower_mark_eV": -9.5, "upper_mark_eV": -2.7}, "O 2p": {"electrons_per_atom": 4.6, "centre_eV": -3.14, "lower_mark_eV": -6.8, "upper_mark_eV": -0.5}, "N 2p": {"electrons_per_atom": 3.5, "centre_eV": -3.16, "lower_mark_eV": -4.4, "upper_mark_eV": -1.4}, "S 3p": {"electrons_per_atom": 3.7, "centre_eV": -3.68, "lower_mark_eV": -8.3, "upper_mark_eV": -0.5}, "F 2p": {"electrons_per_atom": 5.3, "centre_eV": -5.79, "lower_mark_eV": -9.1, "upper_mark_eV": -3.0}}, "shares_within_0.3_eV_of_the_valence_band_top_percent": {"C 2p": 73, "S 3p": 15, "O 2p": 5, "N 2p": 4, "F 2p": 3, "the rest": 1}, "shares_within_0.3_eV_of_the_conduction_band_bottom_percent": {"C 2p": 74, "O 2p": 16, "S 3p": 4, "N 2p": 2, "the rest": 4}, "shares_of_the_highest_filled_state_percent": {"C 2p": 70, "S 3p": 19, "N 2p": 5, "O 2p": 3, "F 2p": 2, "the rest": 1}, "shares_of_the_lowest_empty_state_percent": {"C 2p": 73, "O 2p": 17, "S 3p": 3, "N 2p": 2, "the rest": 4}}, "ground_state": {"method": "r²SCAN+rVV10", "program": "our DFT code", "energy_above_hull_meV_per_atom": 300, "magnetic_order": "none"}, "notes_on_the_results": {"notes": ["The remaining notes are on the crystal's structure and ground state.", "Its volume ends 9% smaller than in the measured structure from which it began. The calculation leaves out thermal and zero-point expansion."]}, "run_times": {"this_property": ["Our DFT code, r²SCAN+rVV10 single point with density of states (60 atoms, 36 k-points, 336-point k-mesh for the density of states): 3.5 min on 16 vCPUs (AMD EPYC)."]}}